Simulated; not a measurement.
{"formula": "Mg8B5N10I", "space_group": "Imma", "property": "point defect", "of": {"defect": "I on N's site", "site": ["N", "16j", 0.1431, 0.1152, 0.0972]}, "method": {"name": "HSE06 supercell at one k-point, with the atoms held where r²SCAN left them after a search in PBEsol, and corrected for its size", "program": "VASP 6.6.1, with our DFT code for the band gap and the permittivities, and pydefect 0.10.1 for the correction"}, "notes": ["VASP then ran HSE06 on three of the defect's structures and on the perfect cell, with the atoms held. Those are the states that were stable in r²SCAN or might become so, and the hybrid hasn't tested any other charge. The valence-band top is the perfect cell's highest level, moved by r²SCAN's step from its k-point to the true top, and the gap of 3.9 eV is HSE06's by our DFT code. These values leave out spin–orbit coupling, which hardly changes the ground state's gap.", "The remaining notes are on the crystal's structure and ground state.", "The gap in r²SCAN is typically 20 to 30% too narrow, by our tests."], "caution": "Some of these results are doubtful; see the notes after them.", "values": {"host_band_gap_eV": 3.93, "stable_charges": [2, 0], "further_charges_may_be_stable": true, "transition_levels": [{"charges": "+2/0", "above_valence_band_eV": 1.11, "below_conduction_band_eV": 2.82}]}, "structure": {"cell": {"a": 9.347, "b": 13.526, "c": 11.18}, "sites": [["Mg", "8f", 0.2487, 0, 0], ["Mg", "8g", 0.25, 0.0657, 0.25], ["Mg", "8g", 0.25, 0.6452, 0.25], ["Mg", "8i", 0.2039, 0.25, 0.0252], ["B", "4e", 0, 0.25, 0.8463], ["B", "8h", 0, 0.0443, 0.6481], ["B", "8h", 0, 0.1138, 0.0994], ["N", "8i", 0.1425, 0.25, 0.8492], ["N", "16j", 0.1424, 0.0432, 0.65], ["N", "16j", 0.1431, 0.1152, 0.0972], ["I", "4e", 0, 0.25, 0.4031]], "relaxed_in": "r²SCAN", "starting_structure": "a measured one from the Crystallography Open Database"}, "ground_state": {"method": "r²SCAN", "program": "our DFT code", "energy_above_hull_meV_per_atom": 13, "magnetic_order": "none"}, "notes_on_the_results": {"notes": ["Charges from +2 to 0 were calculated, in a supercell of 96 atoms whose images lie 9.9 Å apart. There, at one mean-value k-point, away from Γ, VASP relaxed 15 defect structures with PBEsol, and then, with r²SCAN, the best at each charge that the defect held. A relaxation stops, often at its first step in the second functional, once it is predicted to gain under 4 meV more in the first or 8 meV in the second, and that gain is counted. One that runs out of steps may have up to 50 meV left. The size correction (after Kumagai and Oba) uses a static permittivity of 5.2 to 7.2 by axis. Of three sites it is on the one that is lowest at a charge of +2, by 0.25 and 0.87 eV in PBEsol. Its other charges were started only there, and on another site its levels may differ.", "As the Fermi level rises through the gap, the defect's charge goes from +2 to 0. (+2/0) lies 1.11 eV above the valence-band top and 2.82 eV below the conduction-band bottom. It takes more than one electron at once (negative U), and there the charge +1 lies 0.30 eV higher. No negative state was found to be stable in the gap.", "Counting from the valence-band top, the study from r²SCAN's energies, in the same gap, has (+2/0) at 1.09 eV.", "At a charge of +2, it has 1 B at 2.04 Å and 2 Mg at 2.66 to 2.97 Å, where N had 1 B at 1.34 Å and 2 Mg at 2.08 Å, and lies 0.6 Å off the site, and one Mg atom has moved 1.4 Å away from the defect's site. At a charge of 0, it has 3 Mg at 2.65 to 3.03 Å, 2 B at 3.08 to 3.12 Å and 1 N at 3.10 Å, where N had 1 B at 1.34 Å and 2 Mg at 2.08 Å, and lies 2.0 Å off the site, and one I atom has moved 1.2 Å away from the defect's site.", "No run was made at a negative charge, since the search stops where PBEsol shows no level of the defect's own for more electrons, so such a state isn't ruled out.", "At a charge of 0 it has moved so far that it is really an interstitial beside a vacancy. Only the nearest neighbours are listed, so longer bonds may be left out.", "HSE06 often makes so wide a gap too narrow, by a few tenths of an eV or, in the widest, by over 2 eV, so levels may lie further from one edge or both than is given, and one just inside the true gap may be missed."], "on_the_method": {"known_error": "This sort of defect wasn't checked systematically, but donors' levels deeper than 0.1 eV were 0.3 eV from measured ones on average, and anion vacancies' 0.5 eV."}}, "run_times": {"this_property": ["Our DFT code, HSE06 single point (48 atoms, 2×2×2 k-mesh): 2.1 min on 16 vCPUs (Intel Xeon).", "Our DFT code, r²SCAN single point with band energies (48 atoms, 3×3×3 k-mesh, bands at 4 k-points): 8 s on 16 vCPUs (AMD EPYC).", "Our DFT code, r²SCAN DFPT Γ-point phonons, permittivity and Born charges with their ground state (48 atoms, 16 k-points, further k-points of its own for the field's response): 1.8 min on 16 vCPUs (AMD EPYC).", "pydefect, finite-size charge corrections, 13 runs: 2 to 3 s each on 4 vCPUs, summing to 34 s.", "Its runs, timed or not, include those on the perfect crystal, and the semilocal search for the defect's structures."]}}